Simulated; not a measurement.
{"formula": "Rb2AcReN4", "space_group": "Pmn2_1", "property": "relaxed structure and formation energy", "method": {"name": "r²SCAN", "program": "dft", "known_error": "On compounds other than oxides and halides in our tests, it missed measured formation enthalpies by 0.06 eV per atom and volumes by 1.6% on average."}, "notes": ["A learned potential took the relaxation's first steps, and DFT finished it. No distortion of lower symmetry was looked for, except any that an order of spins or orbitals brings, so the crystal may be unstable against one.", "The values with spin–orbit coupling rest on a further run, with no atom moved. All the others leave it out.", "The hull is built from a list of measured and predicted phases of these elements, in the same method. Most of those were relaxed by a learned potential and then loosely by DFT, which in a few left the potential's cell as it was.", "In our tests the cohesive energies of 22 transition metals missed by 0.4 eV per atom on average, and a compound carries its elements' errors in proportion.", "A label such as N1 counts that element's sites, in the structure's order.", "The formation energy is relative to bcc Rb, fcc Ac, hcp Re and N₂ molecules.", "Our list of phases has no other structure of this formula, so none was compared.", "Actinium has no stable isotope, so this crystal is radioactive.", "The gap in r²SCAN is typically 20 to 30% too narrow, by our tests."], "values": {"formation_energy_eV_per_atom": -0.696, "energy_above_hull_meV_per_atom": 13, "cohesive_energy_eV_per_atom": 4.66, "band_gap_eV": 2.36, "gap_is_direct": true, "least_direct_gap_eV": 2.36, "density_g_per_cm3": 6.07, "volume_Å3_per_atom": 21.9, "magnetic_order": "none", "formation_energy_with_spin_orbit_eV_per_atom": -0.686, "band_gap_with_spin_orbit_eV": 2.35, "least_direct_gap_with_spin_orbit_eV": 2.35, "dimensions_of_bonding": 3, "is_polar": true, "nearest_neighbours_Å": {"Re–N": 1.8, "Ac–N": 2.38, "Rb–N": 2.67}, "neighbours": {"Rb": "5 N at 2.67 to 3.29 Å", "Ac": "5 N (4 at 2.38 to 2.63 and 1 at 3.34 Å) and 3 Re (1 at 3.54 and 2 at 3.66 Å) [2 more N at 3.80 Å]", "Re": "4 N (1 at 1.80 and 3 at 1.83 Å), 3 Ac (1 at 3.54 and 2 at 3.66 Å) and 2 Rb at 3.68 Å [ReN₄ tetrahedron, angles 106 to 115°]", "N1": "1 Re at 1.83 Å, 2 Ac at 2.63 and 3.34 Å and 2 Rb at 3.13 Å", "N2": "1 Re at 1.80 Å, 1 Ac at 2.38 Å and 2 Rb at 2.67 Å", "N3": "1 Re at 1.83 Å, 1 Ac at 2.55 Å and 3 Rb (1 at 2.86, 1 at 2.99 and 1 at 3.29 Å)"}, "shortest_distances_of_other_pairs_Å": {"Rb–Rb": 3.34, "Rb–Ac": 3.96}, "lowest_mixture_of_other_formulas": [{"formula": "Rb3ReN3", "space_group": "P2_1/c", "share_of_atoms": 0.438, "formation_energy_eV_per_atom": -0.425, "structure_is_from": "Alexandria"}, {"formula": "Ac3ReN5", "space_group": "I4cm", "share_of_atoms": 0.375, "formation_energy_eV_per_atom": -1.204, "structure_is_by_analogy": true}, {"formula": "Rb2ReN3", "space_group": "Cmce", "share_of_atoms": 0.125, "formation_energy_eV_per_atom": -0.472, "structure_is_by_analogy": true}, {"formula": "RbN2", "space_group": "Cmcm", "share_of_atoms": 0.062, "formation_energy_eV_per_atom": -0.19, "structure_is_from": "Alexandria"}], "energy_above_that_mixture_meV_per_atom": 13}, "structure": {"cell": {"a": 7.215, "b": 8.221, "c": 5.908}, "sites": [["Rb", "4b", 0.2314, 0.1347, 0], ["Ac", "2a", 0, 0.4054, 0.4782], ["Re", "2a", 0, 0.6692, 0.9526], ["N", "2a", 0, 0.4556, 0.0392], ["N", "2a", 0, 0.6683, 0.6483], ["N", "4b", 0.2137, 0.7722, 0.038]], "relaxed_in": "r²SCAN", "before_relaxation": {"source": "a calculated one from the Alexandria database", "space_group": "Pmn2_1", "cell": {"a": 7.304, "b": 8.146, "c": 6.111}, "sites": [["Rb", "4b", 0.237, 0.141, 0], ["Ac", "2a", 0, 0.3992, 0.478], ["Re", "2a", 0, 0.6659, 0.9623], ["N", "2a", 0, 0.4528, 0.065], ["N", "2a", 0, 0.6568, 0.6639], ["N", "4b", 0.2132, 0.7735, 0.0424]]}}, "notes_on_the_results": {"notes": ["Through its 5 N, Ac shares an edge with 1 Re, and corners with 2 Ac (Ac–N–Ac 164°) and 3 Re. Through its 4 N, Re shares an edge with 1 Ac, and corners with 3 Ac. That count leaves out Rb.", "No moments survive from a start with parallel spins.", "The band gap is direct, at Γ."]}, "run_times": {"relaxation_and_ground_state": ["The learned potential PET-MAD, first guess at the structure, which DFT may not use (16 atoms): 12 s on 4 vCPUs (Intel Xeon).", "r²SCAN single point, 3 runs (16 atoms): from 21 s (24 k-points) to 1.7 min (36 k-points, spin-polarised) on 4 vCPUs (Intel Xeon), summing to 2.7 min.", "r²SCAN relaxation (16 atoms, 36 k-points, 8 steps): 3.5 min on 4 vCPUs (Intel Xeon).", "r²SCAN single point with band energies (16 atoms, 36 k-points, bands at 55 k-points): 12 s on 16 vCPUs (AMD EPYC).", "r²SCAN single point with band energies (16 atoms, 36 k-points, bands at 4 k-points): 34 s on 4 vCPUs (Intel Xeon).", "r²SCAN+SOC single point with band energies (16 atoms, 24 k-points, bands at 12 k-points): 45 s on 16 vCPUs (AMD EPYC).", "Together these used 43 vCPU-minutes."]}}